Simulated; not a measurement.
{"film": "amorphous Ga–Zn oxide (Ga:Zn = 1:1)", "defect": "one N in place of an O", "series": "N atoms in place of O in amorphous Ga–Zn oxide (Ga:Zn = 1:1), from site to site", "method": "Plane-wave PAW DFT in our DFT code, at the one k-point (¼, ¼, ¼) and at the film's own fixed lattice. r²SCAN found the structures, with the middle of a smooth cutoff at 330 eV in the searches and then at 540 eV. HSE06, DD-PBE0 and HISS are single points at those structures, at 510 eV. DD-PBE0 has 1/ε∞ = 0.306 of exact exchange, by the film's calculated ε∞, and HISS is a double range-separated hybrid. An even number of electrons was relaxed without spin, and then tested for a lower magnetic state in r²SCAN, but not in the hybrids. \"HSE06, relaxed\" is no single point, but has each structure converged again in HSE06. At each charge DFT relaxed starting structures about the site. Where a first round of those gave a form of the wanted sort, with an even number of electrons, a learned potential proposed more. The lowest form of that sort was taken, which needn't be the lowest in the cell. Where hops were searched, it then settled, step by step, into any lower minimum that it reaches with its charge kept, either over less than 0.2 eV or, if that minimum is no hop away, by a way no higher than its lowest hop. The film wasn't annealed about it. At −1 it's the ion N³⁻ at the chosen O's site, or within 2.5 Å of it. At 0 that N has one hole, and at +1 it's bonded to a neighbouring O, wherever the two then lie. A lone N with two holes, or one that is bonded to several O, wasn't searched. A single hole counts as trapped if two atoms have at least 0.45 of its spin in r²SCAN, by Hirshfeld's moments. r²SCAN tends to spread a hole, and to distort the film too little about it. It may find none where a hybrid would, and the hybrids' single points may bind one too weakly. That, or a missed form, would make the correlation energy U too low. A formation energy has the Fermi level at the same method's conduction edge, counts N from ½N₂ and O from ½O₂ at rest, and has Kumagai and Oba's correction for a charge's images. A level (q/q′) is the Fermi level at which those charges' lowest forms tie. Unless they say otherwise, levels are counted from the same method's conduction edge in the perfect cell, with its atoms at rest, so a positive one is in the band. The valence edge is that cell's highest filled level, and a level under it means that the holes would rather be in the band. Two charges' forms may lie at different places, and what is calculated from both then includes the energy of that move. The edges are from a 2×2×2 mesh through Γ. Electrons that spread over more than a quarter of the atoms are the band's, and give no value. Atoms' charges and spins, lengths and harmonic wavenumbers are r²SCAN's, the last with all but the defect's own atoms held. A free energy adds the ideal gases, those atoms' modes and an O₂'s spin states, less the chosen O's three modes for each O of the film that those atoms include or replace, and no other change in the film's vibrations or edges. To see whether the glass itself had relaxed, each of r²SCAN's forms was undone and relaxed, which can miss a gain. A form one hop away wasn't, and may include one. It's the end of a hop that was recorded, and others may end lower. In, Ga and Zn count as bonded to O, F or N within 2.65, 2.35 and 2.5 Å, and to Cl within 0.35 more. Two anions are bonded within 2.1 Å, or 2.3 with Cl. A metal's count of O leaves out an added O₂. Its bond to O is broken or made if it passes that length by 0.15 Å on both sides. Coordinates are in Å from the middle of the defect's anions, or from the O that has most of a lone hole, as are a form's distances to the chosen site and to other forms. The film's change leaves out any atom that is added or taken out, with its bonds.", "film's_making": "The film is modelled by 8 cubic, periodic and stoichiometric cells of 162 atoms, with no surface and no hydrogen of their own. A learned potential cooled each from a melt, at 10 K/ps from 1,900 to 700 K, at no pressure. r²SCAN relaxed the cells to zero pressure, though a cube keeps a shear stress of about 1 GPa, and aged them: it put a vacancy (neutral, and +2) or a proton at each O, or a hydride beside each metal atom, relaxed, undid that and relaxed again, and kept any form that was over 0.04 eV lower with no O–O or metal–metal bond. A wider search can still find lower ones. A sputtered or ALD film isn't made so, and its structure may differ.", "known_errors": "At 30 sites of ten such defects in three compositions, r²SCAN's search was repeated with up to twice the starts and other random shakes. Of their 55 forms, 51 kept their energy within 0.05 eV. The other four differed by 0.3 to 0.5 eV (20 to 35% of r²SCAN's mean gap), two each way, so a search can miss a lower form. In cells four times as large, relaxed again in r²SCAN at the lower cutoff and with no new search, 55 formation energies moved by 0.13 eV, and 39 levels by 0.12 (root mean squares; both about 9% of that gap). Those of charged added O, of two holes and of two trapped electrons moved by up to 0.5. At the same structures, 16 r²SCAN levels differed in VASP by 0.04 eV, and 47 formation energies by 0.08 (root mean squares; 3 and 6% of that gap). From each method's conduction edge, 27 two-electron levels of added O, and of N, F or Cl in an O's place, lay on average 0.60 eV higher in r²SCAN than in the RPA with G₀W₀'s edge, and 0.42 higher in HSE06 (20 and 14% of G₀W₀'s gap). DD-PBE0's and HISS's differed from the RPA's by 2 and 4% of it (root mean squares).", "lab_check": "No energy or level of this defect in an amorphous film was compared with a measurement, so those and their trends with composition are unchecked. In crystals, the enthalpies of making Zn₃N₂, GaN and InN from their metals' oxides and N₂, with O₂ given off, were compared with measured ones, at 298 K and with r²SCAN's harmonic modes. HSE06's were 8% too low (0.39 eV for each N; a root mean square), which misses our bar of 0.2 eV, DD-PBE0's 8%, r²SCAN's 6% and HISS's 3%. HSE06's changes between metals were off by 22% of the measured changes, within our bar of 50%. In crystalline ZnO, the (0/−1) level's depth under the conduction edge was compared with a measured optical threshold. HSE06's was 45% too shallow (0.95 eV), which misses our bar of 0.3 eV, r²SCAN's 72%, DD-PBE0's 30% and HISS's 27%, though a threshold can overstate a level's depth. There HSE06 puts most of the neutral form's hole on N, as is observed. The level's change between oxides is unchecked. HSE06's gap of amorphous InGaZnO₄ is 21% under measured ones, and DD-PBE0's and HISS's are 8 to 9% over.", "cell": {"atoms": "Ga36 Zn36 O90", "side_Å": 12.53, "film's_density_g/cm³": 5.17}, "site": "cell 2, site 115 (Ga2Zn), an O that was chosen at random, apart from its cell's others", "that_O_in_the_perfect_film": {"its_metals_(and_how_many_O_each_has)": "Ga at 1.86 Å (4 O), Ga at 1.87 Å (4 O), Zn at 1.93 Å (4 O)", "Bader_charge_e": -1.33, "electron's_potential_energy_over_the_mean_at_O_eV": -0.34, "atoms_within_3.5_Å_of_it_xyz": "O 0.00 0.00 0.00; Ga 1.56 0.58 0.83; Ga 0.16 0.11 -1.86; Zn -1.25 -1.12 0.95; O 2.59 0.92 -0.58; O 1.06 1.97 1.95; O 2.14 -0.88 1.89; O -1.45 -0.36 -2.61; O 1.32 -1.17 -2.51; O -0.43 -2.84 1.45; O 0.60 1.68 -2.68; O -2.64 -1.86 -0.19; O -1.94 -0.26 2.60; Ga 1.43 -2.62 1.39; Zn -0.62 1.54 2.86"}, "cell's_gap_eV": {"r²SCAN": 1.89, "HSE06": 3.14, "DD-PBE0": 4.41, "HISS": 4.07, "HSE06, relaxed": 3.17}, "calculated_static_permittivity_in_the_correction": 10.8, "charges": [{"charge": "+1", "starting_structures": "42", "it_is": "N bonded to an O", "bonds": ["O–N at 1.502 Å"], "its_anions": [{"atom": "O", "its_metals_(and_how_many_O_each_has)": "Ga at 1.86 Å (4 O), Zn at 2.29 Å (5 O)", "Bader_charge_e": -0.88}, {"atom": "N", "its_metals_(and_how_many_O_each_has)": "Zn at 1.88 Å (3 O), Ga at 1.88 Å (3 O), Zn at 2.12 Å (3 O)", "Bader_charge_e": -0.91}], "from_the_chosen_site_Å": 0.79, "film's_change": {"furthest_move": "O by 2.25 Å", "move_over_0.5_Å": "4 O, 3 Zn and 1 Ga", "bonds_broken": "4 Zn–O", "bonds_made": "2 Ga–O and 4 Zn–O"}, "atoms_within_3.5_Å_xyz": "O -0.20 0.16 -0.71; N 0.20 -0.16 0.71; Zn -0.75 -1.73 1.11; Ga 2.04 0.19 0.86; Ga 1.21 0.03 -1.91; Zn 0.01 1.13 2.38; O 2.65 0.45 -0.84; Zn -1.65 0.83 -2.34; O 1.82 1.82 1.75; O -2.07 -2.46 -0.16; O 0.25 0.78 -3.24; O -1.87 -1.11 2.59; O -1.34 2.65 -1.83", "its_own_atoms'_wavenumbers_cm⁻¹": [830, 760, 545, 412, 339, 175], "highest_filled_Kohn–Sham_level,_where_it's_over_the_valence_edge_and_lies_at_the_defect,_from_the_conduction_edge_eV": {"r²SCAN": -1.2, "HSE06": -2.29, "DD-PBE0": -3.52, "HISS": -3.18, "HSE06, relaxed": -2.19}, "formation_energy_eV": {"r²SCAN": 6.49, "HSE06": 6.68, "DD-PBE0": 7.26, "HISS": 7.34, "HSE06, relaxed": 6.68}, "of_which_the_images'_correction_in_r²SCAN_eV": 0.1, "to_add_for_a_free_energy_eV": {"against": "1 bar of N₂ and 0.2 bar of O₂"}}, {"charge": "0", "starting_structures": "7, of which 1 shared their charge with a band, or had no bond to hold it", "its_anions": [{"atom": "N", "its_metals_(and_how_many_O_each_has)": "Ga at 1.91 Å (3 O), Ga at 1.92 Å (3 O), Zn at 1.93 Å (3 O)", "Bader_charge_e": -1.17, "spin": 0.78}], "atoms_with_at_least_0.1_of_the_hole's_spin": [{"atom": "N", "its_metals_(and_how_many_O_each_has)": "Ga at 1.91 Å (3 O), Ga at 1.92 Å (3 O), Zn at 1.93 Å (3 O)", "Bader_charge_e": -1.17, "spin": 0.78, "is_the_defect's_own_atom": true}], "from_the_chosen_site_Å": 0.04, "film's_change": {"furthest_move": "Zn by 0.35 Å", "bonds_broken": "1 Zn–O", "bonds_made": "1 Zn–O"}, "atoms_within_3.5_Å_xyz": "N 0.00 0.00 0.00; Ga 0.11 0.15 -1.90; Ga 1.60 0.63 0.85; Zn -1.23 -1.14 0.96; O 2.74 1.04 -0.44; O 1.07 2.02 1.97; O 2.19 -0.84 1.91; O 1.33 -1.12 -2.50; O -1.46 -0.32 -2.71; O -0.37 -2.75 1.60; O 0.63 1.72 -2.67; O -2.65 -1.86 -0.18; O -1.94 -0.26 2.62; Ga 1.46 -2.58 1.43; Zn -0.60 1.55 2.88", "formation_energy_eV": {"r²SCAN": 4.48, "HSE06": 4.59, "DD-PBE0": 4.6, "HISS": 4.65, "HSE06, relaxed": 4.59}}, {"charge": "−1", "starting_structures": "24", "it_is": "a nitride ion", "its_anions": [{"atom": "N", "its_metals_(and_how_many_O_each_has)": "Ga at 1.83 Å (3 O), Ga at 1.83 Å (3 O), Zn at 1.88 Å (3 O)", "Bader_charge_e": -1.63}], "from_the_chosen_site_Å": 0.11, "film's_change": {"furthest_move": "O by 0.77 Å", "move_over_0.5_Å": "1 O", "bonds_made": "1 Ga–O and 1 Zn–O"}, "atoms_within_3.5_Å_xyz": "N 0.00 0.00 0.00; Ga 1.52 0.56 0.84; Ga 0.03 0.05 -1.83; Zn -1.27 -1.07 0.89; O 2.04 -0.95 1.94; O 1.01 2.05 1.94; O 1.26 -1.20 -2.53; O 0.64 1.60 -2.65; O -1.52 -0.42 -2.74; O 3.00 1.13 -0.06; Ga 1.29 -2.63 1.37; Zn -0.65 1.50 2.81; O -0.56 -2.92 1.44; O -2.70 -1.88 -0.21; O -2.04 -0.38 2.62", "its_own_atoms'_wavenumbers_cm⁻¹": [776, 718, 212], "highest_filled_Kohn–Sham_level,_where_it's_over_the_valence_edge_and_lies_at_the_defect,_from_the_conduction_edge_eV": {"r²SCAN": -0.92, "HSE06": -1.87, "DD-PBE0": -3.07, "HISS": -2.67, "HSE06, relaxed": -1.89}, "formation_energy_eV": {"r²SCAN": 3.52, "HSE06": 3.29, "DD-PBE0": 2.83, "HISS": 3.15, "HSE06, relaxed": 3.28}, "of_which_the_images'_correction_in_r²SCAN_eV": 0.14, "to_add_for_a_free_energy_eV": {"against": "1 bar of N₂ and 0.2 bar of O₂", "100 °C": -0.06}}], "between_the_charges'_forms_in_r²SCAN_Å": {"+1 and 0": 0.8, "+1 and −1": 0.8, "0 and −1": 0.1}, "levels_from_the_conduction_edge_eV": {"(+1/−1)": {"r²SCAN": -1.49, "HSE06": -1.69, "DD-PBE0": -2.22, "HISS": -2.1, "HSE06, relaxed": -1.7}, "(+1/0)": {"r²SCAN": -2.01, "HSE06": -2.08, "DD-PBE0": -2.67, "HISS": -2.7, "HSE06, relaxed": -2.09}, "(0/−1)": {"r²SCAN": -0.96, "HSE06": -1.3, "DD-PBE0": -1.77, "HISS": -1.5, "HSE06, relaxed": -1.31}}, "those_levels_over_the_valence_edge_eV": {"(+1/−1)": {"r²SCAN": 0.41, "HSE06": 1.45, "DD-PBE0": 2.2, "HISS": 1.97, "HSE06, relaxed": 1.47}, "(+1/0)": {"r²SCAN": -0.12, "HSE06": 1.06, "DD-PBE0": 1.75, "HISS": 1.37, "HSE06, relaxed": 1.09}, "(0/−1)": {"r²SCAN": 0.93, "HSE06": 1.84, "DD-PBE0": 2.65, "HISS": 2.56, "HSE06, relaxed": 1.86}}, "correlation_energy_U,_the_second_electron's_level_less_the_first's_eV": {"r²SCAN": 1.06, "HSE06": 0.78, "DD-PBE0": 0.9, "HISS": 1.19, "HSE06, relaxed": 0.78}, "stablest_of_these_charges_at_the_conduction_edge,_before_any_hop": {"r²SCAN": "−1", "HSE06": "−1", "DD-PBE0": "−1", "HISS": "−1", "HSE06, relaxed": "−1"}, "those_methods_agree_on_it": true, "formation_energy_of_this_site's_bare_vacancy,_before_any_settling_elsewhere,_by_charge_eV": {"+2": {"r²SCAN": 4.17, "HSE06": 4.47, "DD-PBE0": 5.54, "HISS": 5.42, "HSE06, relaxed": 4.49}, "0": {"r²SCAN": 3.38, "HSE06": 3.17, "DD-PBE0": 3.25, "HISS": 3.52, "HSE06, relaxed": 3.16}}, "energy_of_filling_it_from_½N₂,_with_electrons_at_the_conduction_edge_eV": {"from charge 0 to −1": {"r²SCAN": 0.14, "HSE06": 0.12, "DD-PBE0": -0.42, "HISS": -0.38, "HSE06, relaxed": 0.11}, "from charge +2 to −1": {"r²SCAN": -0.64, "HSE06": -1.18, "DD-PBE0": -2.71, "HISS": -2.28, "HSE06, relaxed": -1.22}}, "notes": ["In r²SCAN the level (+1/0) is under the valence edge, so that charge's holes would rather be in the band."], "note_on_the_runs": "A run of rough relaxations has up to four, with the time of all and the steps of the longest.", "run_times": ["rough r²SCAN relaxations of a search, in our DFT code, 36 runs (162 atoms): 54 to 2,230 s each on 4 vCPUs (AMD EPYC, Intel Xeon).", "relaxations with a learned potential, and not DFT, 2 runs (162 atoms): 6 to 7 s each on one shared H100.", "r²SCAN relaxation and single point, in our DFT code, 5 runs (162 atoms): 217 to 441 s each on 8 vCPUs (AMD EPYC, Intel Xeon).", "single points in HSE06, DD-PBE0, HISS, with the search for lower states, in our DFT code, 4 runs (162 atoms): 40 to 95 s each on one H100.", "HSE06 relaxation and single point, in our DFT code, 4 runs (162 atoms): 20 to 39 s each on one H100.", "r²SCAN force constants by finite differences, in our DFT code, 3 runs (162 atoms): 218 to 478 s each on 8 vCPUs (AMD EPYC, Intel Xeon).", "the molecule N₂ in each method, with its modes, in our DFT code (2 atoms): 127 s on 8 vCPUs (AMD EPYC).", "the molecule O₂ in each method, in our DFT code (2 atoms): 79 s on one H200.", "single points in r²SCAN, HSE06, DD-PBE0, HISS, with the search for lower states, in our DFT code (162 atoms): 104 s on one H100.", "single points in HSE06, with the search for lower states, in our DFT code (162 atoms): 36 s on one H100."]}